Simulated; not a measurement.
{"formula": "HgZn3Te4", "space_group": "Pmn2_1", "property": "point defect", "of": {"defect": "interstitial Te"}, "method": {"name": "r²SCAN+rVV10 supercell at one k-point, searched from several starting structures in PBEsol, corrected for its size, and set against HSE06's band edges", "program": "VASP 6.6.1, with our DFT code for the band edges and the permittivity, and pydefect 0.10.1 for the correction", "known_error": "This sort of defect wasn't checked systematically, but donors' levels deeper than 0.1 eV were 0.4 eV from measured ones on average, and anion vacancies' 0.6 eV; formation energies were 0.5 eV off for Schottky and Frenkel pairs, nearly all in halides, and a like calculation of neutral oxygen vacancies was 0.8 eV off."}, "notes": ["Charges from +2 to −2 were calculated, in a supercell of 48 atoms whose images lie 10.4 Å apart. There, at one mean-value k-point, away from Γ, VASP relaxed 16 defect structures with PBEsol, and then, with r²SCAN+rVV10, the best at each charge that the defect held. A relaxation stops, often at its first step in the second functional, once it is predicted to gain under 4 meV more in the first or 8 meV in the second, and that gain is counted. One that runs out of steps may have up to 50 meV left. The size correction (after Kumagai and Oba) uses a static permittivity of 11.6 to 12.3 by axis.", "The remaining notes are on the crystal's structure and ground state.", "Without spin–orbit coupling, a narrow gap in r²SCAN+rVV10 of a compound of Sb, Te, Hg or Tl can be too wide as well as too narrow.", "With spin–orbit coupling a gap in r²SCAN+rVV10 is usually too narrow, so it needn't be nearer the real one than the gap without."], "caution": "Some of these results are doubtful; see the notes after them.", "values": {"host_band_gap_eV": 1.64, "stable_charges": [2, 1, 0], "transition_levels": [{"charges": "+2/+1", "above_valence_band_eV": 0.04, "below_conduction_band_eV": 1.6}, {"charges": "+1/0", "above_valence_band_eV": 0.35, "below_conduction_band_eV": 1.29}], "formation_energy_with_fermi_level_at_valence_band_top_eV": {"+2": 1.75, "+1": 1.79, "0": 2.15, "-1": 4.19, "-2": 6.05}, "formation_energy_with_fermi_level_in_mid_gap_eV": 2.15, "growth_for_these_energies": {"favours_the_defect": "most", "chemical_potentials_from_elements_at_0_K_eV": {"Te": 0.0}, "in_equilibrium_with": ["the phases into which the crystal would decompose, in its place", "elemental Te"]}, "opposite_growth": {"chemical_potentials_from_elements_at_0_K_eV": {"Te": -0.32}, "in_equilibrium_with": ["the phases into which the crystal would decompose, in its place", "elemental Hg", "solid HgTe from the Materials Project"], "adds_to_formation_energy_eV": 0.32}, "unpaired_electrons": {"+2": 0, "+1": 1, "0": 0}, "capture_of_a_carrier": {"charge_before": 1, "captures": "electron", "zero_phonon_line_eV": 1.29, "relaxation_energy_eV": 0.29, "mean_phonon_energy_meV": 12, "huang_rhys_factor": 25.6, "classical_barrier_to_nonradiative_capture_eV": 0.84, "emission_peak_if_radiative_eV": 1.0, "emission_width_at_300_K_eV": 0.29}}, "structure": {"cell": {"a": 8.719, "b": 7.549, "c": 7.193}, "sites": [["Hg", "2a", 0, 0.1658, 0], ["Zn", "2a", 0, 0.8273, 0.4953], ["Zn", "4b", 0.2496, 0.335, 0.4935], ["Te", "2a", 0, 0.1617, 0.3906], ["Te", "2a", 0, 0.8155, 0.8617], ["Te", "4b", 0.2388, 0.6594, 0.3604]], "relaxed_in": "r²SCAN+rVV10", "starting_structure": "a calculated one from the Alexandria database"}, "ground_state": {"method": "r²SCAN+rVV10", "program": "our DFT code", "energy_above_hull_meV_per_atom": 9, "magnetic_order": "none"}, "notes_on_the_results": {"notes": ["Aligned by the mean electrostatic potential, HSE06's valence-band top lies 0.24 eV below r²SCAN+rVV10's, and its conduction-band bottom 0.23 eV above r²SCAN+rVV10's, whose gap is 1.18 eV with the supercell's settings. These values leave out spin–orbit coupling, which narrows the ground state's gap by 0.25 eV. Unless it is said below, a deep level stays put while those edges move, so its depth changes by that edge's shift.", "No negative state was found to be stable in the gap (though the crossing (0/−1) lies only 0.40 eV inside the conduction band).", "At a charge of 0, it has 2 Zn at 2.56 to 2.63 Å and 1 Te at 2.73 Å, and one Te atom has moved 1.5 Å away from it. At a charge of +1, with one unpaired electron and 48% of the atoms' spin on one Te, it has 1 Zn at 2.57 Å and 1 Te at 2.71 Å, and one Te atom has moved 1.3 Å away from it. At a charge of +2, it has 1 Zn at 2.66 Å and 2 Te at 2.75 to 2.92 Å, and one Te atom has moved 1.2 Å off its site.", "At a charge of −2 it or the atoms near it can rearrange, but the best such structure that was found misses being stable by 0.62 eV where it comes nearest: it has 2 Zn at 2.54 to 2.58 Å and 1 Hg at 2.66 Å, and 3 Te atoms have moved 0.6 to 0.8 Å away from it.", "These energies put the crystal 9 meV per atom above its competing phases of other formulas, which is within the functional's error, so it is taken as level with them, which narrows the chemical potentials' range or fixes them.", "At a charge of +1 the defect can capture an electron from the conduction-band bottom, which frees 1.29 eV. The atoms then move, by 11.8 amu^½ Å in mass-weighted distance, and give 0.29 eV to phonons, so the emission peaks at 1.00 eV. Of that relaxation, 0.05 eV is the correction for the cell's size, mostly for the ions' polarisation beyond it. The motion and its forces are only those within the cell. By the forces that set off that motion, the phonons' mean energy is 12 meV, and so the Huang–Rhys factor is 26. That makes the band 0.14 eV wide at half its height in the cold, and 0.29 eV at 300 K. The two states' parabolas cross 0.84 eV up, which is the classical barrier to capture without light. Any error in HSE06's gap passes into these energies. Stiff modes rule the phonons' mean energy, so the Huang–Rhys factor is a lower bound. In our tests in GaN, this method's emission peaks were 0.15 to 0.9 eV too low.", "That near the valence-band top, and at so high a charge, (+2/+1) may not lie in the gap at all, given the error of the correction for the cell's size.", "The level (+2/+1) lies inside r²SCAN's own valence band, and would leave the gap if it moved with that edge to HSE06's. Each charge's spin was chosen at a k-point that splits degenerate levels, and in PBEsol unless another came close there, so a higher one may be the true one. Only its likeliest places were calculated, so a lower one may have been missed. Only the nearest neighbours are listed, so longer bonds may be left out."]}, "run_times": {"this_property": ["Our DFT code, r²SCAN single point, 2 runs (16 atoms): 12 s (24 k-points) and 52 s (96 k-points) on 4 vCPUs.", "Our DFT code, r²SCAN single point with band energies (16 atoms, 24 k-points, bands at 54 k-points): 18 s on 16 vCPUs (AMD EPYC).", "Our DFT code, r²SCAN single point with band energies, 2 runs (16 atoms): 21 s (54 k-points, bands at 4 k-points) and 34 s (24 k-points, bands at 9 k-points) on 4 vCPUs.", "Our DFT code, HSE06 single point with band energies (16 atoms, 36 k-points, bands at 2 k-points): 2.8 min on 32 vCPUs (AMD EPYC).", "Our DFT code, r²SCAN DFPT Γ-point phonons, permittivity and Born charges with their ground state (16 atoms, 48 k-points, 180-point k-mesh for the density and further k-points of its own for the field's response): 13 min on 16 vCPUs (Intel Xeon).", "pydefect, finite-size charge corrections, 16 runs: 2 to 3 s each on 4 vCPUs (AMD EPYC), summing to 39 s.", "Its runs, timed or not, include those on the perfect crystal, and any on an element, but not those behind its hull of competing phases."]}}